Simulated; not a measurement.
{"formula": "V2B3", "space_group": "Cmcm", "property": "pair of antisites", "of": {"defect": "B and V on each other's sites", "ends_as": "another defect, in which an exchanged atom lies far from the site that it was given", "charge": 0}, "method": {"name": "r²SCAN supercell, relaxed in a fixed cell", "program": "dft", "known_error": "It wasn't checked against measurement; in seven tests a larger cell changed it by up to 0.34 eV, and may change it by more where the two atoms aren't neighbours or leave their sites."}, "notes": ["Two nearby atoms of unlike elements, from among B and V, were exchanged in a supercell of 100 atoms that repeats every 9.4 Å, and all atoms were relaxed in the fixed cell.", "An element's sites are numbered in the order in which the structure lists them."], "caution": "Some of these results are doubtful; see the notes after them.", "values": {"energy_to_exchange_two_nearby_atoms_eV": 7.25}, "structure": {"cell": {"a": 3.022, "b": 18.337, "c": 2.97}, "sites": [["V", "4c", 0, 0.0706, 0.25], ["V", "4c", 0, 0.7949, 0.25], ["B", "4c", 0, 0.3823, 0.25], ["B", "4c", 0, 0.4764, 0.25], ["B", "4c", 0, 0.669, 0.25]], "relaxed_in": "r²SCAN", "starting_structure": "a measured one from the Crystallography Open Database"}, "ground_state": {"method": "r²SCAN", "program": "dft", "energy_above_hull_meV_per_atom": 0, "magnetic_order": "none"}, "notes_on_the_results": {"notes": ["The cheapest pair that stays exchanged is B2–V2 (3.65 Å), whose exchange takes 7.25 eV.", "The exchanged V ends 0.9 Å from the site that it was given, so the energy is that of what the swap turns into, and not of a plain pair of antisites. The distances that shorten by 0.4 Å or more, to under 3.6 Å, are 2 B–V from 2.68 to 2.16 Å, 1 V–V from 3.65 to 2.89 Å, 1 B–B from 2.20 to 1.61 Å, 2 B–V from 3.05 to 2.28 Å, 2 B–V from 3.57 to 2.40 Å, 1 B–B from 2.31 to 1.70 Å and 12 more, which may include new bonds. Besides, 2 B and 1 V move by 0.8 to 1.4 Å.", "A learned potential (PET-OMat) gave DFT its first guesses. It also pushed the atoms around this pair to look for other minima, and the lowest that it reached in that way led DFT to a higher form. Also relaxed: B3–V2 (2.31 Å) from its first guess, 0.23 eV higher; B3–V2 (2.31 Å) from a pushed guess, 0.25 eV higher; B2–V2 (3.65 Å) from a pushed guess, 0.34 eV higher; B1–V2 (3.57 Å), 0.48 eV higher; B1–V2 (3.70 Å), 0.51 eV higher; B2–V1 (3.75 Å) from a pushed guess, 0.59 eV higher; B2–V1 (3.75 Å) from its first guess, 0.67 eV higher; B1–V1 (3.77 Å), 0.86 eV higher. B1–V1 (2.29 Å), B1–V2 (2.20 Å), B2–V1 (2.29 Å), B3–V1 (2.35 Å) and B3–V2 (2.22 Å) don't count, since in that potential one of the two atoms goes back to its own site. A further pair was relaxed only with that potential, which puts B3–V1 (3.79 Å) higher, though it can misrank them."]}, "run_times": {"this_property": ["The learned potential PET-OMat, relaxations of a supercell with an antisite pair, 2 runs (100 atoms): 2.4 min (5 defect positions) and 3.7 min (7 defect positions) on 16 vCPUs (AMD EPYC).", "r²SCAN relaxation in a fixed cell, 12 runs (100 atoms, 18 k-points): from 3.0 min (4 steps) to 15 min (5 steps) on 16 vCPUs, summing to 99 min.", "r²SCAN single point, 25 runs: from 27 s (10 atoms, 1,800 k-points) to 26 min (100 atoms, 180 k-points) on 16 vCPUs, summing to 3.4 h.", "r²SCAN single point (10 atoms, 180 k-points): 7 s on 4 vCPUs (Intel Xeon).", "Together these used 83 vCPU-hours.", "Its runs, timed or not, include those on the perfect crystal."]}}